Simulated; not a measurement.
{"formula": "Li4FeH6", "space_group": "Im-3m", "property": "effective masses", "method": {"name": "r²SCAN without spin–orbit coupling or phonons, as the bare bands' conductivity masses, averaged over each edge's carriers at 300 K", "program": "The DFT code and BoltzTraP2 26.3.1"}, "notes": ["The distance to the next band is the least at one k-point, among the states within 0.1 eV of the edge.", "Spin–orbit coupling splits a degenerate valence top, and in our tests on nine cubic crystals made the holes' density-of-states mass 1.8 times lighter.", "The remaining notes are on the crystal's structure and ground state.", "The gap in r²SCAN is typically 20 to 30% too narrow, by our tests."], "caution": "Some of these results are doubtful; see the notes after them.", "structure": {"cell": {"a": 5.732}, "sites": [["Li", "8c", 0.25, 0.25, 0.25], ["Fe", "2a", 0, 0, 0], ["H", "12e", 0.2787, 0, 0]], "relaxed_in": "r²SCAN", "starting_structure": "a calculated one, made by putting other elements into a structure from the Materials Project or the Crystallography Open Database and relaxing it with the learned potential PET-OMat"}, "values": {"electron_mass_mₑ": 0.85, "electron_density_of_states_mass_mₑ": 2.0, "effective_density_of_conduction_states_at_300_K_per_cm3": 7.1e+19, "conduction_bottom_at": "H", "distance_to_the_next_conduction_band_eV": 0.0, "hole_mass_mₑ": 14, "hole_density_of_states_mass_mₑ": 20, "effective_density_of_valence_states_at_300_K_per_cm3": 2.3e+21, "valence_top_at": "Γ", "distance_to_the_next_valence_band_eV": 0.0}, "ground_state": {"method": "r²SCAN", "program": "dft", "energy_above_hull_meV_per_atom": 11, "magnetic_order": "none"}, "notes_on_the_results": {"notes": ["Two bands meet at the conduction bottom, to within 5 meV.", "Three bands meet at the valence top, to within 5 meV.", "The gap of these bands, 2.08 eV, is well under HSE06's with spin–orbit coupling, 3.85, but HSE06 can overstate the gaps of such compounds, so either may be the nearer.", "The remaining notes are on the crystal's structure and ground state.", "The crystal lies 11 meV per atom above another structure of this formula, one built by analogy with a form of Li₄RuH₆, in space group R-3c."], "on_the_method": {"known_error": "We have no test on bands as narrow as its holes', whose masses depend strongly on the functional, and whose real carriers often hop as small polarons."}}, "run_times": {"this_property": ["r²SCAN single point with band energies, 4 runs (11 atoms, 5×5×5 k-mesh): from 4 s (bands at 50 k-points) to 6 s (bands at 117 k-points) on 4 vCPUs (Intel Xeon), summing to 21 s.", "r²SCAN single point with band energies, 2 runs (11 atoms, 5×5×5 k-mesh, bands at 320 k-points): 4 to 5 s each on 16 vCPUs (Intel Xeon).", "BoltzTraP2, band interpolation and Boltzmann transport (11 atoms, 5 bands, 281 irreducible k-points): 18 s on 4 vCPUs (AMD EPYC).", "Together these used 5.0 vCPU-minutes."]}}